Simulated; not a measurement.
{"formula": "SrB2Se4", "space_group": "Cc", "property": "orbital make-up of the electronic states", "method": {"name": "r²SCAN, with Löwdin's projections of the states", "program": "our DFT code", "known_error": "In our tests on 61 crystals, our DFT code and VASP agreed within 0.05 eV on a centre and 1 point on a share nine times in ten, but another choice of orbitals often changes a share by 10 to 60% of itself, and typically moves a centre by 0.1 eV, or by 0.3 for an early metal's d and 0.7 for a metal's p."}, "notes": ["Our DFT code projects the states on free atoms' orbitals, made orthogonal by Löwdin's method, and our own script averages over energy, so counts and shares are approximate.", "A shell's centre is the mean energy of the middle 80% of its filled states, over all its element's atoms, and its marks are the means around their 10% and 90% points. Its count includes its share of the bonds, so a formally empty shell has one too.", "Energies are from the valence-band top, and states are counted down to −17 eV. A shell may have gaps between its marks, so its centre is a mean and needn't be a level. Weight in a distant band can pull a mark far out, and the centre too.", "The shares of the highest filled and the lowest empty state are means over any states that are degenerate with them. Those within 0.3 eV can differ, since a flatter band nearby can outweigh that state.", "The rest of the states lies in shells that aren't named, such as most elements' outer s, or in no orbital, as between the atoms. Most metals' empty p shells aren't projected on, so their neighbours' counts and shares take in part of that weight.", "The empty d shell of Sr is projected on for the shares, and not for the counts.", "The d shell of Sr is wide enough to take in part of the neighbours' states, so its weight in the filled states can be too high.", "These states are calculated without spin–orbit coupling, which would split Se 4p.", "The remaining notes are on the crystal's structure and ground state.", "The gap in r²SCAN is typically 20 to 30% too narrow, by our tests."], "caution": "The crystal's structure or ground state is in some doubt; see the notes after the results.", "values": {"filled_shells": {"B 2p": {"electrons_per_atom": 2.4, "centre_eV": null, "lower_mark_eV": null, "upper_mark_eV": -1.8}, "Se 4p": {"electrons_per_atom": 4.5, "centre_eV": -2.44, "lower_mark_eV": -6.0, "upper_mark_eV": -0.5}}, "shares_within_0.3_eV_of_the_valence_band_top_percent": {"Se 4p": 91, "Sr 4d": 4, "B 2p": 2, "the rest": 2}, "shares_within_0.3_eV_of_the_conduction_band_bottom_percent": {"B 2p": 40, "Sr 4d": 24, "Se 4p": 20, "the rest": 16}, "shares_of_the_highest_filled_state_percent": {"Se 4p": 93, "Sr 4d": 4, "B 2p": 1, "the rest": 2}, "shares_of_the_lowest_empty_state_percent": {"B 2p": 41, "Sr 4d": 28, "Se 4p": 18, "the rest": 14}}, "structure": {"cell": {"a": 6.882, "b": 16.039, "c": 6.402, "beta": 110.77}, "sites": [["Sr", "4a", 0, 0.1579, 0], ["B", "4a", 0.0813, 0.4809, 0.8848], ["B", "4a", 0.3051, 0.1376, 0.5591], ["Se", "4a", 0.0969, 0.2232, 0.4978], ["Se", "4a", 0.2732, 0.4929, 0.7064], ["Se", "4a", 0.3168, 0.0556, 0.7849], ["Se", "4a", 0.4714, 0.1403, 0.3676]], "relaxed_in": "r²SCAN", "starting_structure": "a calculated one from the Open Quantum Materials Database"}, "ground_state": {"method": "r²SCAN", "program": "our DFT code", "energy_above_hull_meV_per_atom": 35, "magnetic_order": "none"}, "notes_on_the_results": {"notes": ["Part of B 2p lies far down, among the s bands, which pull its lower mark down to −13.1 eV, and can pull its centre too, which comes out at −5.59 eV, so neither is given as a value.", "The remaining notes are on the crystal's structure and ground state.", "Another structure of this formula, one from our own calculations in space group Cccm, lies 26 meV per atom below the crystal."]}, "run_times": {"this_property": ["Our DFT code, r²SCAN single point with density of states, 2 runs (14 atoms, 5×5×5 k-mesh, 10×10×10 k-mesh for the density of states): 97 s to 2.1 min each on 16 vCPUs (AMD EPYC).", "Of these, the runs added for the analysis of the shells (methods run: r²SCAN) used 34 vCPU-minutes.", "Of these, the runs added for the analysis of the band edges (methods run: r²SCAN) used 26 vCPU-minutes.", "A calculation may also rest on runs that weren't added for it."]}}